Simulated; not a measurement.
{"formula": "Pd2ZrAl", "space_group": "Fm-3m", "property": "relaxed structure and ground state", "method": {"name": "RPBE", "program": "dft", "in_general": "The crystal is relaxed with density functional theory in a plane-wave PAW code, using RPBE, a GGA functional, with spin. DFT starts from a learned potential's guess (PET-MAD or PET-OMat) where that lies near the starting structure, and from the starting structure too where the guess goes far. A few collinear magnetic orders are tried wherever a moment survives, and the relaxation keeps the starting symmetry unless such an order lowers it. All this is at 0 K, for perfectly ordered crystals, without zero-point energy, spin–orbit coupling, a Hubbard U or long-range dispersion forces."}, "values": {"volume_Å3_per_atom": 17.21, "density_g_per_cm3": 7.98, "formation_energy_eV_per_atom": -0.791, "band_gap_eV": 0.0, "magnetic_order": "none"}, "structure": {"cell": {"a": 6.506}, "sites": [["Pd", "8c", 0.25, 0.25, 0.25], ["Zr", "4a", 0, 0, 0], ["Al", "4b", 0.5, 0.5, 0.5]], "relaxed_in": "RPBE", "starting_structure": "a calculated one from the Materials Project", "before_relaxation": {"space_group": "Fm-3m", "cell": {"a": 6.425}, "sites": [["Pd", "8c", 0.25, 0.25, 0.25], ["Zr", "4a", 0, 0, 0], ["Al", "4b", 0.5, 0.5, 0.5]]}}, "notes_on_the_results": {"notes": ["Relaxed Pd₂ZrAl: space group Fm-3m, 4 atoms in the primitive cell, 17.21 Å³ per atom, 7.98 g/cm³", "Neighbours: Pd has 4 Zr at 2.82 Å, 4 Al at 2.82 Å and 6 Pd at 3.25 Å. Zr has 8 Pd at 2.82 Å and 6 Al at 3.25 Å. Al has 8 Pd at 2.82 Å and 6 Zr at 3.25 Å.", "Formation energy: −0.791 eV per atom, from fcc Pd (space group Fm-3m, ferromagnetic in RPBE, unlike the real metal), hcp Zr (space group P6_3/mmc) and fcc Al (space group Fm-3m).", "Magnetism: no moments. No lower state came from starting with parallel or opposed spins.", "Band gap (RPBE): none, so it is a metal. The density of states at the Fermi level, averaged over about 0.1 eV, is 0.71 per eV per atom."]}, "run_times": {"this_calculation": ["RPBE single point, 7 runs: from 2 s (4 atoms, 8×8×8 k-mesh, light settings) to 13 s (4 atoms, 8×8×8 k-mesh, spin-polarised, light settings) on 4 vCPUs, summing to 40 s.", "RPBE relaxation, 2 runs (4 atoms): 6 s (15×15×15 k-mesh, 4 steps) and 11 s (8×8×8 k-mesh, 5 steps) on 4 vCPUs.", "RPBE single point with band energies (4 atoms, 9×9×9 k-mesh, bands at 108 k-points): 17 s on 4 vCPUs (Intel Xeon).", "Together these used 4.9 vCPU-minutes."]}}